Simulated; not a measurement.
{"formula": "Ca4Si2O7F2", "space_group": "P2_1/c", "property": "lattice thermal conductivity", "of": {"temperature_K": 300}, "method": {"name": "the phonons' Boltzmann equation with three-phonon, four-phonon and isotope scattering, and wave-like tunnelling between branches, on forces from r²SCAN", "program": "The DFT code, phono3py 4.13 and FourPhonon 1.3, with our own scripts for the force constants", "known_error": "In our test of r²SCAN near 300 K on 7 crystals with such strongly damped phonons, it was typically a factor of 1.4 from the measured value, and mostly too low."}, "notes": ["The conductivity is a mean over directions, for the perfect lattice as it is at 0 K, whether or not that survives to this temperature.", "The force constants were fitted to the forces in 70 randomly displaced supercells, with Born charges found by perturbation theory with r²SCAN.", "The strongest bonds set the cubic forces' share, which says little of a loosely held atom.", "The carriers' medians are weighted by the heat that each mode carries, and that of the free path needn't be the product of the other two. These medians follow whichever modes still carry the heat, so more scattering can raise them.", "Branches are counted from the lowest at each wavevector.", "The phonons' mesh has 45 wavevectors, and a listed mode's share of the heat is that of all its equivalent wavevectors together. The modes nearest Γ also stand for the longer waves that the mesh misses, so their shares, and those of the lowest frequencies, depend on the mesh. The four-phonon rates are sampled at random, so the lifetime and share of a mode that is scattered mostly that way can be far off.", "Tunnelling between branches is in the conductivity, and is left out of the shares of the heat and of the medians.", "An element's sites are numbered in the order in which the structure lists them.", "Wavevectors q are in the reciprocal axes of the conventional cell.", "The remaining notes are on the crystal's structure and ground state.", "The gap in r²SCAN is typically 20 to 30% too narrow, by our tests."], "caution": "Some of these results are doubtful; see the notes after them.", "values": {"conductivity_W_per_m_K": 1.6, "conductivity_by_axis_W_per_m_K": {"a": 1.7, "b": 1.5, "c": 1.6}, "isotopically_pure_conductivity_W_per_m_K": 1.6, "conductivity_in_100_nm_grains_W_per_m_K": 1.5, "conductivity_by_axis_within_one_100_nm_grain_W_per_m_K": {"a": 1.6, "b": 1.4, "c": 1.5}, "frequency_below_which_heat_is_carried_in_100_nm_grains_cm-1": {"50%": 63, "90%": 357}, "percent_of_heat_by_the_lowest_three_branches_in_100_nm_grains": 56, "lattice_thermal_diffusivity_mm2_per_s": 0.7, "isochoric_heat_capacity_MJ_per_m3_K": 2.27, "heat_carriers": {"median_free_path_nm": 9.4, "median_speed_km_per_s": 3.7, "median_lifetime_ps": 2.1, "percent_of_heat_capacity_that_carries_half_the_heat": 0.36}, "frequency_below_which_heat_is_carried_cm-1": {"50%": 62, "90%": 321}, "percent_of_heat_by_frequency_cm-1": {"0 to 50": 40, "50 to 100": 30, "100 to 150": 7, "150 to 200": 6, "200 to 250": 3, "250 to 300": 3, "300 to 350": 2, "350 to 400": 2, "400 to 450": 1, "450 to 500": 3, "over 500": 4}, "percent_of_heat_by_branch": {"1": 22, "2": 34, "3": 5, "4": 6, "5": 1, "6": 0, "7 to 180": 31}, "modes_that_carry_the_most_heat": [{"branch": 2, "at": "q = (0, 1/3, 1/3)", "equivalent_wavevectors": 4, "frequency_cm-1": 63, "speed_km_per_s": 3.8, "lifetime_ps": 5.1, "percent_of_heat": 7.2}, {"branch": 2, "at": "q = (0, 1/3, 0)", "equivalent_wavevectors": 2, "frequency_cm-1": 46, "speed_km_per_s": 4.3, "lifetime_ps": 6.3, "percent_of_heat": 7.0}, {"branch": 2, "at": "q = (0, 0, 1/3)", "equivalent_wavevectors": 2, "frequency_cm-1": 44, "speed_km_per_s": 3.9, "lifetime_ps": 7.9, "percent_of_heat": 6.8}, {"branch": 1, "at": "q = (1/5, 0, 0)", "equivalent_wavevectors": 2, "frequency_cm-1": 37, "speed_km_per_s": 3.8, "lifetime_ps": 9.8, "percent_of_heat": 6.7}, {"branch": 2, "at": "q = (1/5, 0, 0)", "equivalent_wavevectors": 2, "frequency_cm-1": 41, "speed_km_per_s": 4.2, "lifetime_ps": 6.9, "percent_of_heat": 5.8}, {"branch": 1, "at": "q = (0, 0, 1/3)", "equivalent_wavevectors": 2, "frequency_cm-1": 43, "speed_km_per_s": 3.7, "lifetime_ps": 5.5, "percent_of_heat": 4.5}, {"branch": 2, "at": "q = (1/5, 0, −1/3)", "equivalent_wavevectors": 2, "frequency_cm-1": 49, "speed_km_per_s": 4.0, "lifetime_ps": 4.7, "percent_of_heat": 4.2}, {"branch": 3, "at": "q = (1/5, 0, 0)", "equivalent_wavevectors": 2, "frequency_cm-1": 68, "speed_km_per_s": 6.2, "lifetime_ps": 2.1, "percent_of_heat": 3.9}], "heat_capacity_weighted_anharmonic_linewidth_percent_of_frequency": 5.7, "cubic_forces_at_classical_thermal_displacements_percent_of_harmonic": 15, "four_phonon_percent_of_heat_carrying_phonons_scattering": 23, "tunnelling_percent_of_conductivity": 51}, "structure": {"cell": {"a": 7.524, "b": 10.527, "c": 10.88, "beta": 109.5}, "sites": [["Ca", "4e", 0.0296, 0.0847, 0.3159], ["Ca", "4e", 0.1639, 0.6326, 0.586], ["Ca", "4e", 0.3298, 0.1351, 0.9239], ["Ca", "4e", 0.4703, 0.5964, 0.2007], ["Si", "4e", 0.227, 0.194, 0.6326], ["Si", "4e", 0.3477, 0.6918, 0.8778], ["O", "4e", 0.0887, 0.2358, 0.4904], ["O", "4e", 0.2184, 0.0467, 0.67], ["O", "4e", 0.2291, 0.2187, 0.2559], ["O", "4e", 0.2209, 0.7195, 0.2599], ["O", "4e", 0.3024, 0.5447, 0.8374], ["O", "4e", 0.3612, 0.7324, 0.0242], ["O", "4e", 0.4363, 0.2292, 0.6209], ["F", "4e", 0.0748, -0.0005, 0.8968], ["F", "4e", 0.4274, 0.505, 0.6003]], "relaxed_in": "r²SCAN", "starting_structure": "a measured one from the Crystallography Open Database"}, "ground_state": {"method": "r²SCAN", "program": "dft", "energy_above_hull_meV_per_atom": 0, "magnetic_order": "none"}, "notes_on_the_results": {"notes": ["The conductivity would be 22% higher without four-phonon scattering, and unchanged in the relaxation-time approximation.", "Our own correction for the longest sound waves, which phono3py's mesh samples poorly, gives 12% of the conductivity.", "The grains' walls are taken to scatter every phonon. The conductivity in grains includes 0.82 W/(m K) of tunnelling, which was calculated again with the walls' scattering added to the modes' widths. The values by axis within one grain include tunnelling.", "Tunnelling isn't calculated again for the mean values without four-phonon scattering and with one isotope of each element, but is held at 0.82 W/(m K).", "By the fitted force constants, the lowest optical mode at Γ is 80 cm⁻¹, with 48% of its kinetic energy on O (15% on O2) and 42% on Ca (16% on Ca3 and 11% on Ca4); and the lowest mode of the waves that double the cell, at q = (0, 1/2, 0), is 59 cm⁻¹, moving the atoms mostly along c, with 40% of its kinetic energy on Ca (11% on Ca3 and 11% on Ca4), 37% on O and 14% on Si. A mode can be low because its atoms are heavy, so these shares needn't show which atom is held most loosely.", "At 300 K its phonons are strongly damped. Heat then also shifts their frequencies, which is left out, and can change the value by a third or more.", "A separate calculation of its harmonic spectrum, by frozen waves, found no imaginary mode at its own wavevectors."]}, "run_times": {"this_property": ["Drawing of randomly displaced supercells: 11 s on 4 vCPUs (Intel Xeon).", "r²SCAN single point, 74 runs: from 14 s (180 atoms, 2 k-points) to 2.4 min (300 atoms, 4 k-points) on 16 vCPUs, summing to 52 min.", "r²SCAN DFPT permittivity and Born charges with their ground state (60 atoms, 20 k-points, further k-points of its own for the field's response): 63 s on 16 vCPUs (AMD EPYC).", "phono3py and FourPhonon, phonon Boltzmann transport with three-phonon scattering and randomly sampled four-phonon processes, after a fit of force constants to given forces (60 atoms, 45 three-phonon q-points): 27 min on 32 vCPUs (Intel Xeon).", "Together these used 28 vCPU-hours."]}}